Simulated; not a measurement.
{"formula": "MgPuI6", "space_group": "P-31m", "property": "band gap", "method": {"name": "HSE06, without phonons or spin–orbit coupling", "program": "dft", "known_error": "We have no test on such magnets, and in our tests on four magnetic dioxides of actinides HSE06 missed the measured gap by 0.3 eV on average."}, "notes": ["Whether the gap is direct is judged in the zone of the magnetic cell, which is twice as large as the crystal's primitive cell and folds its bands.", "HSE06 with spin–orbit coupling isn't set up here for magnets.", "Spin–orbit coupling, which is left out, splits a partly filled f shell, and may change this gap markedly.", "The remaining notes are on the crystal's structure and ground state.", "A partly filled 5f shell has several states in r²SCAN, and a calculation can end in one that is up to 0.1 eV per atom above the lowest, with another gap and another ranking of the magnetic orders.", "r²SCAN puts the filled 5f levels of plutonium too high and the empty ones too low, so the real gap may be much wider than r²SCAN's, as it was by 1.5 to 2 eV in our tests of three dioxides.", "The ground state's two gaps alone don't show whether spin–orbit coupling has inverted the bands.", "r²SCAN+rVV10 can choose the wrong magnetic order, or give one to a crystal that really has none."], "caution": "The crystal's structure or ground state is in some doubt; see the notes after the results.", "values": {"band_gap_eV": 1.07, "gap_type": "indirect", "least_direct_gap_eV": 1.12, "band_gap_with_spin_orbit_eV": null}, "structure": {"cell": {"a": 7.189, "c": 7.316}, "sites": [["Mg", "1a", 0, 0, 0], ["Pu", "1b", 0, 0, 0.5], ["I", "6k", 0.3237, 0, 0.2402]], "relaxed_in": "r²SCAN+rVV10", "starting_structure": "a calculated one from the Alexandria database"}, "ground_state": {"method": "r²SCAN+rVV10", "program": "dft", "energy_above_hull_meV_per_atom": 50, "band_gap_eV": 0.34, "band_gap_with_spin_orbit_eV": 0.54, "magnetic_order": "antiferromagnetic"}, "notes_on_the_results": {"notes": ["The remaining notes are on the crystal's structure and ground state.", "The crystal's relaxation began in space group C2/m with 8 atoms in the primitive cell, and ended within 0.03 Å of the higher symmetry of space group P-31m.", "The ground state's moments on plutonium are the spins alone, without the orbital moments that spin–orbit coupling brings. The real moments on plutonium, and their order, may be quite different, or they may vanish.", "Relaxing the crystal in its magnetic order failed or led to another order, so its structure is not its own minimum."]}, "run_times": {"this_property": ["HSE06 single point with band energies, 2 runs (16 atoms, 12 k-points, bands at 6 k-points, spin-polarised): 19 to 26 min each on 32 vCPUs (Intel Xeon).", "PBEsol+U single point, 2 runs (16 atoms, 4 k-points, spin-polarised): 32 s to 6.3 min each on 4 vCPUs (Intel Xeon).", "PBEsol+U search for the lowest filling of the orbitals (16 atoms, 4 k-points, spin-polarised, light settings): 18 min on 4 vCPUs (Intel Xeon).", "Together these used 26 vCPU-hours."]}}